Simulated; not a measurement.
{"formula": "Y2Ni3IrAs4", "space_group": "P-4m2", "property": "relaxed structure and formation energy", "method": {"name": "r²SCAN", "program": "dft", "known_error": "On magnetic metals in our tests, it missed measured formation enthalpies by 0.08 eV per atom and volumes by 2% on average. Its competing phases and elements may have used any of our builds. Put on one zero, their energies agreed within 0.13 meV per atom in nine of ten, but about one magnetic run in fifty ended in another state."}, "notes": ["A learned potential took the relaxation's first steps, and DFT finished it. No distortion of lower symmetry was looked for, except any that an order of spins or orbitals brings, so the crystal may be unstable against one.", "The values with spin–orbit coupling rest on a further run, with no atom moved and the spins started along c. All the others leave it out.", "The hull is built from a list of measured and predicted phases of these elements, in the same method. Most of those were relaxed by a learned potential and then loosely by DFT, which in a few left the potential's cell as it was.", "In our tests the cohesive energies of 22 transition metals missed by 0.4 eV per atom on average, and a compound carries its elements' errors in proportion.", "The states at the Fermi level are averaged over about 0.1 eV.", "A label such as Ni1 counts that element's sites, in the structure's order.", "Our list of phases has no other structure of this formula, so none was compared."], "caution": "Some of these results are doubtful; see the notes after them.", "values": {"formation_energy_eV_per_atom": -0.809, "energy_above_hull_meV_per_atom": 98, "cohesive_energy_eV_per_atom": 4.89, "band_gap_eV": 0.0, "states_at_fermi_level_per_eV_per_atom": 0.42, "unenhanced_sommerfeld_coefficient_mJ_per_K2_per_mol_of_atoms": 1.0, "density_g_per_cm3": 8.57, "volume_Å3_per_atom": 16.38, "magnetic_order": "antiferromagnetic", "kind_of_order_is_decided_in_this_method": false, "net_moment_μB_per_formula_unit": 0.0, "formation_energy_with_spin_orbit_eV_per_atom": -0.805, "band_gap_with_spin_orbit_eV": 0.0, "states_at_fermi_level_with_spin_orbit_per_eV_per_atom": 0.44, "dimensions_of_bonding": 3, "is_polar": false, "nearest_neighbours_Å": {"Ni–As": 2.3, "Ir–As": 2.46, "Y–As": 3.12}, "neighbours": {"Y": "8 As (4 at 3.12 and 4 at 3.14 Å), 6 Ni (2 at 3.17 and 4 at 3.19 Å) and 2 Ir at 3.17 Å [1 more As at 3.70 Å]", "Ni1": "4 As at 2.46 Å, 4 Ir at 2.95 Å and 4 Y at 3.17 Å [NiAs₄ tetrahedron, angles 106 to 116°]", "Ni2": "5 As (1 at 2.30 and 4 at 2.36 Å) and 4 Y at 3.19 Å [distorted NiAs₅ square pyramid]", "Ir": "4 As at 2.46 Å, 4 Ni at 2.95 Å and 4 Y at 3.17 Å [IrAs₄ tetrahedron, angles 106 to 116°]", "As1 and As2": "4 Ni at 2.36 Å and 4 Y at 3.12 Å", "As3": "3 Ni (1 at 2.30 and 2 at 2.46 Å), 2 Ir at 2.46 Å and 4 Y at 3.14 Å"}, "shortest_distances_of_other_pairs_Å": {"Ni–Ni": 3.68}, "lowest_mixture_of_other_formulas": [{"formula": "Y6Ni20As13", "space_group": "P-6", "share_of_atoms": 0.585, "formation_energy_eV_per_atom": -0.731, "structure_is_by_analogy": true}, {"formula": "YAs", "space_group": "Fm-3m", "share_of_atoms": 0.22, "formation_energy_eV_per_atom": -1.816, "structure_is_from": "the Materials Project"}, {"formula": "IrAs2", "space_group": "P2_1/c", "share_of_atoms": 0.142, "formation_energy_eV_per_atom": -0.555, "structure_is_from": "the Materials Project"}, {"formula": "Ir", "share_of_atoms": 0.052}], "energy_above_that_mixture_meV_per_atom": 98}, "structure": {"cell": {"a": 4.169, "c": 9.425}, "sites": [["Y", "2g", 0, 0.5, 0.2538], ["Ni", "1a", 0, 0, 0], ["Ni", "2g", 0, 0.5, 0.6171], ["Ir", "1b", 0.5, 0.5, 0], ["As", "1c", 0.5, 0.5, 0.5], ["As", "1d", 0, 0, 0.5], ["As", "2g", 0, 0.5, 0.8609]], "relaxed_in": "r²SCAN", "before_relaxation": {"source": "a calculated one from the Alexandria database", "space_group": "P-4m2", "cell": {"a": 4.182, "c": 9.589}, "sites": [["Y", "2g", 0, 0.5, 0.2526], ["Ni", "1a", 0, 0, 0], ["Ni", "2g", 0, 0.5, 0.6194], ["Ir", "1b", 0.5, 0.5, 0], ["As", "1c", 0.5, 0.5, 0.5], ["As", "1d", 0, 0, 0.5], ["As", "2g", 0, 0.5, 0.8608]]}}, "notes_on_the_results": {"notes": ["Through its 8 As, Y shares faces with 4 Y and 5 Ni, edges with 4 Y, 2 Ni and 2 Ir, and corners with 4 Y, 8 Ni and 4 Ir. Through its 4 As, Ni1 shares edges with 4 Y and 4 Ir, and corners with 8 Y and 8 Ni (Ni–As–Ni 116 to 122°). Through its 5 As, Ni2 shares faces with 5 Y, edges with 4 Ni, and corners with 4 Y, 6 Ni (Ni–As–Ni 122 to 124°) and 2 Ir. Through its 4 As, Ir shares edges with 4 Y and 4 Ni, and corners with 8 Y, 4 Ni and 4 Ir (Ir–As–Ir 116°).", "The formation energy is relative to hcp Y (ferromagnetic in r²SCAN, unlike the real metal; the moments lower that metal by about 40 meV per Y atom), ferromagnetic fcc Ni, fcc Ir and black As (not its usual form).", "The magnetic order is undecided, since the lowest states are too close to rank with confidence. DFT often gives a metal weak moments that the real one lacks, so this one's may not be real."]}, "run_times": {"relaxation_and_ground_state": ["The learned potential PET-OMat, first guess at the structure, which DFT may not use (10 atoms): 9 s on 4 vCPUs (AMD EPYC).", "r²SCAN single point, 11 runs: from 9 s (10 atoms, 196 k-points, light settings) to 57 s (20 atoms, 98 k-points, spin-polarised, light settings) on 4 vCPUs (AMD EPYC), summing to 4.0 min.", "r²SCAN single point, 9 runs (spin-polarised): from 16 s (10 atoms, 576 k-points) to 1.8 min (40 atoms, 144 k-points) on 16 vCPUs (AMD EPYC), summing to 7.2 min.", "r²SCAN relaxation, 11 runs: from 11 s (10 atoms, 256 k-points, 5 steps) to 5.1 min (20 atoms, 288 k-points, spin-polarised, 8 steps) on 16 vCPUs, summing to 25 min.", "r²SCAN single point (20 atoms, 108 k-points, spin-polarised, light settings): 2.2 min on 16 vCPUs (AMD EPYC).", "r²SCAN single point with band energies (20 atoms, 288 k-points, bands at 100 k-points, spin-polarised): 54 s on 16 vCPUs (AMD EPYC).", "r²SCAN single point with density of states (20 atoms, 50 k-points, 400-point k-mesh for the density of states, spin-polarised): 24 s on 16 vCPUs (AMD EPYC).", "r²SCAN+SOC single point with density of states (20 atoms, 50 k-points, 400-point k-mesh for the density of states): 63 s on 16 vCPUs (AMD EPYC).", "Together these used 10 vCPU-hours."]}}